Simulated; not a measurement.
{"formula": "ScCu", "space_group": "Pm-3m", "property": "surface energy and work function", "of": {"face": "(1 1 0)", "termination": "ScCu, with ScCu at 2.29 Å beneath it as cut"}, "method": {"name": "r²SCAN on a slab", "program": "dft", "known_error": "In our r²SCAN tests, work functions were 0.2 eV too low on average and up to 0.7 (37 faces of 16 crystals), and five elements' mean surface energies within 21% of measurement; compounds' are untested."}, "notes": ["The surface stress is rough: in our test on one face of a metal, it went from 0.8 to 1.9 N/m with the mesh and the thickness.", "The cut breaks 27.0 Sc–Cu (2.80 Å), 13.5 Cu–Cu (3.24 Å) and 13.5 Sc–Sc (3.24 Å) bonds per nm², for the two new faces together.", "The slab is bare and stoichiometric. A learned potential (PET-OMat) chose its cut and starting positions, from which r²SCAN relaxed it. A reconstruction may have been missed, and no other thickness was tried."], "caution": "The crystal's structure or ground state is in some doubt; see the notes after the results.", "values": {"surface_energy_J_per_m2": 1.41, "work_function_eV": 3.6, "tensile_surface_stress_averaged_over_directions_N_per_m": 1.6, "outer_atoms_move_out_from_slab_middle_A": {"Cu": -0.25, "Sc": 0.06}}, "structure": {"cell": {"a": 3.236}, "sites": [["Sc", "1a", 0, 0, 0], ["Cu", "1b", 0.5, 0.5, 0.5]], "relaxed_in": "r²SCAN", "starting_structure": "a measured one from the Crystallography Open Database", "slab": {"atoms": 14, "thickness_A": 16.0, "surface_cell": {"a": 3.24, "b": 4.58, "gamma": 90.0}}}, "ground_state": {"method": "r²SCAN", "program": "dft", "energy_above_hull_meV_per_atom": 0, "magnetic_order": "none"}, "notes_on_the_results": {"notes": ["The remaining notes are on the crystal's structure and ground state.", "Learned potentials relaxed some other structures of this formula and put them higher, and DFT didn't calculate them, so one may still be lower."]}, "run_times": {"this_property": ["The learned potential PET-OMat, first guess at the structure, which DFT may not use (2 atoms): 9 s on 4 vCPUs (Intel Xeon).", "The learned potential PET-OMat, screening and relaxations of candidate slabs, 3 runs (at most 112 atoms): from 21 s (1 face) to 66 s (7 faces) on 16 vCPUs (AMD EPYC), summing to 1.8 min.", "r²SCAN relaxation in a fixed cell, 2 runs (cell with vacuum): 34 s (14 atoms, 96 k-points, 5 steps) and 80 s (10 atoms, 144 k-points, 4 steps) on 4 vCPUs.", "r²SCAN relaxation in a fixed cell, 2 runs (cell with vacuum): 10 s (16 atoms, 64 k-points, 5 steps) and 33 s (32 atoms, 40 k-points, 4 steps) on 16 vCPUs (AMD EPYC).", "r²SCAN single point, 7 runs: from 6 s (2 atoms, 6,069 k-points) to 63 s (4 atoms, 2,940 k-points) on 4 vCPUs, summing to 4.7 min.", "r²SCAN single point (32 atoms, 84 k-points, cell with vacuum): 30 s on 16 vCPUs (AMD EPYC).", "Together these used 75 vCPU-minutes.", "These runs were for 4 cuts of its faces together."]}}